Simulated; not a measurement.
{"formula": "Fr2CrBr4", "space_group": "I4/mmm", "property": "optical response and colour of a metal", "method": {"name": "r²SCAN+U+rVV10 (U = 1 eV on Cr)", "program": "dft", "known_error": "In our tests on 21 metals, its reflectance near 633 nm missed the measured one by 4 percentage points in the median, but by 19 to 28 in copper, TiN and AuAl₂, and in an earlier test by 38 in VN."}, "notes": ["The spectrum is that of independent particles, without local fields or spin–orbit coupling. The free electrons' damping isn't calculated, but taken as 0.1 eV. The transitions between bands are smeared by 0.1 eV, and their lifetimes, which would smooth peaks and dips, are left out.", "A reflectance is a flat surface's at normal incidence, and the colour is that of its mirror reflection in daylight. They and ε are means over polarisations. The film is free-standing and has that mean ε, and the sunlight is AM1.5G. The sphere is far smaller than the wavelength, and a value for a range is a mean over photon energy.", "These are the figures of the magnetic order that is given, and can change much with that order. The plasma energy and colour can be far off if the moments are false.", "The lowest plasmon is taken as the first energy at which ε₁ rises through zero with an ε₂ under 2, or under 5 if that zero is sharp. The strongest peak of energy loss can lie far higher.", "The remaining notes are on the crystal's structure and ground state.", "Rough estimates, from structures that learned potentials relaxed, put some other structures of this formula higher, and DFT didn't calculate them.", "Nearly all the compounds of Fr from which the hull is built are copies of like elements' compounds, so a missing competing phase is likelier than usual.", "r²SCAN+U+rVV10 can choose the wrong magnetic order, or give one to a crystal that really has none."], "caution": "The crystal's structure or ground state is in some doubt; see the notes after the results.", "values": {"unscreened_plasma_energy_of_free_electrons_eV": 1.43, "least_unscreened_plasma_energy_over_polarisations_eV": 0.14, "polarisation_of_plasmon_and_onset": "across c", "lowest_plasmon_eV": 1.25, "interband_onset_eV": 0.54, "width_of_clear_window_above_plasmon_eV": 0.0, "reflectance_percent": {"450 nm": 9, "550 nm": 7, "633 nm": 6, "650 nm": 6}, "permittivity_at_633_nm": {"ε1": 2.7, "ε2": 0.05}, "interband_ε2": {"0.5 eV": 0.41, "0.75 eV": 1.8, "1 eV": 1.9, "1.25 eV": 0.83, "1.5 eV": 0.32, "2 eV": 0.02, "3 eV": 0.14, "5 eV": 0.87}, "colour_CIELAB": {"L*": 32, "a*": -2, "b*": -5, "C*": 5}, "sunlight_absorbed_by_an_opaque_piece_percent": 89, "daylight_through_a_10_nm_film_percent": 98, "width_of_hyperbolic_range_eV": 0.27, "absorption_of_a_small_sphere_in_water_um2_per_um3": {"400 to 700 nm": 0.69, "700 to 1350 nm": 6.1}, "mean_interband_ε2_from_800_to_2500_nm": 1.2}, "structure": {"cell": {"a": 5.418, "c": 17.544}, "sites": [["Fr", "4e", 0, 0, 0.3573], ["Cr", "2a", 0, 0, 0], ["Br", "4c", 0, 0.5, 0], ["Br", "4e", 0, 0, 0.1475]], "relaxed_in": "r²SCAN+U+rVV10 (U = 1 eV on Cr)", "starting_structure": "a guess, made by putting other elements into another crystal's structure, with its cell estimated from like compounds, by learned potentials and a fit to DFT's volumes"}, "ground_state": {"method": "r²SCAN+U+rVV10", "program": "dft", "energy_above_hull_meV_per_atom": 17, "magnetic_order": "ferromagnetic", "kind_of_order_is_decided_in_this_method": false}, "notes_on_the_results": {"notes": ["The free electrons' plasma energy is 1.43 eV (1.7 across c and 0.1 along c). The plasmon is given for light polarised across c, where the crystal conducts best. That polarisation's ε₁ first rises through zero at 0.85 eV, but with an ε₂ of 3.3 that is too damped to count as a plasmon. With such a loss a zero counts only if its width is under a fifth of its energy, and this one's width is more than that energy. The lowest zero that is sharp, or has little loss, is the plasmon at 1.25 eV. By axis, the lowest plasmons are: 1.25 eV (a zero at 0.85 eV is too damped) across c and none under 8 eV along c.", "Up to 8 eV, the mean ε₂ of the transitions between bands has local peaks of 1.9 at 0.9 eV, 1.7 at 4.5 eV and 2.7 at 6.0 eV. For light polarised across c, the ε₂ of the transitions between bands first reaches 1 at 0.54 eV. It is over 1 at the plasmon, so no clear window, in which it would stay under 1, opens there.", "At 633 nm, depending on the polarisation, it reflects 4% across c and 11% along c, a contrast of 7 points.", "Between 0.5 and 5 eV, a small sphere of it in water absorbs with its most prominent peak at 0.56 eV, where its cross-section for each volume is 13 μm² per μm³ and ε is −3.3 + 3.0i for the polarisation that absorbs most. The sphere's plasmon needs ε₁ near −3.5 and a small ε₂.", "From 0.3 eV, the lowest energy that is looked at, to 0.57 eV the crystal is hyperbolic: ε₁ is negative for one polarisation and positive for another, and in both larger in size than ε₂. The loss matters least at 0.39 eV, where ε is −14 + 4.9i across c and 3.5 + 0.03i along c. Its upper end is set by the negative ε₁, and just beyond it ε is −2.8 + 3.1i across c.", "The remaining notes are on the crystal's structure and ground state.", "The magnetic order is undecided, since the lowest states are too close to rank with confidence.", "The Cr ions lie on a symmetry axis and, by a rough count from the net moment, may have their d level partly filled, and no run started from a Jahn–Teller distortion that alternates from ion to ion. So r²SCAN+U+rVV10 could have missed a gap that needs such a distortion, or an order of the orbitals or charges.", "The crystal comes out as a metal with its U, which suits insulators: a U favours moments, and an order of charges or orbitals that would open a gap can be missed."]}, "run_times": {"this_property": ["r²SCAN+U+rVV10 single point with independent-particle optics (7 atoms, 392 k-points, 74 empty bands, k·p interpolation between the k-points, spin-polarised): 17 min on 16 vCPUs (Intel Xeon)."]}}